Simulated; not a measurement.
{"formula": "BeZnGe2As4", "space_group": "I-4", "property": "large polarons", "method": {"name": "r²SCAN, by Fröhlich's model and Feynman's solution of it, from the band masses, the Born charges and the vibrations at Γ", "program": "dft", "known_error": "In our tests on six simple semiconductors and halides, the electrons' coupling lay within 20% of the value that follows from measurements in five (listed by Devreese, arXiv:cond-mat/0004497) and was half of it in CuCl (whose measured phonon we took from memory), and holes, edges of d or f bands and compounds of Pb, Bi or Po weren't tested."}, "notes": ["Spin–orbit coupling is left out. Where an edge is made of the levels of As, other than s levels, it can change that carrier's mass severalfold, and the other values change with the mass.", "Masses are in electron masses, at the polar phonons' energy from each band edge, and α is the Fröhlich coupling. The model leaves out short-range forces, which can trap a carrier whatever its α.", "Here k is in the reciprocal vectors of the cell that is given."], "caution": "Some of these results are doubtful; see the notes after them.", "structure": {"cell": {"a": 5.53, "c": 11.049}, "sites": [["Be", "2a", 0, 0, 0], ["Zn", "2c", 0, 0.5, 0.25], ["Ge", "2b", 0, 0, 0.5], ["Ge", "2d", 0, 0.5, 0.75], ["As", "8g", 0.2363, 0.2369, 0.12]], "relaxed_in": "r²SCAN", "starting_structure": "a calculated one from the Open Quantum Materials Database"}, "values": {"electron_frohlich_coupling": 0.077, "electron_polaron_binding_meV": 2.6, "electron_polaron_mass_m_e": 0.23, "hole_frohlich_coupling": 0.094, "hole_polaron_binding_meV": 3.2, "hole_polaron_mass_m_e": 0.31, "mean_longitudinal_polar_phonon_meV": 34}, "ground_state": {"method": "r²SCAN", "program": "dft", "energy_above_hull_meV_per_atom": 9, "magnetic_order": "none"}, "notes_on_the_results": {"notes": ["ε∞ is 12.16 and ε₀ is 13.5, and 1/ε∞ − 1/ε₀, as a mean over directions, is 0.00800. The longitudinal polar modes that screen most lie between 17 and 59 meV. One mean stands for them only roughly.", "Electrons, at the zone-boundary point k = (0.5, 0.5, 0): the conductivity mass is 0.23, and α uses ⟨√m⟩² = 0.22. Summed over the polar modes, α is 0.08, and with a mean phonon of 34 meV the length √(ħ/2mω) is 22.4 Å. The polaron is bound by 2.6 meV, and its mass is 0.23.", "Holes, at Γ: the conductivity mass is 0.31, and α uses ⟨√m⟩² = 0.34, over 2 bands. Summed over the polar modes, α is 0.09, and with a mean phonon of 34 meV the length √(ħ/2mω) is 18.2 Å. The polaron is bound by 3.2 meV, and its mass is 0.31. With the band's anisotropy, the coupling adds to the polaron's mass, to first order, as α = 0.11 would in a round band. By direction and band, the masses run from about 0.062 to 2.4 or more, so one mass stands for them only roughly.", "Each band within 0.12 eV of an edge is calculated out to 0.4 Å⁻¹ from it, and interpolated smoothly between the calculated directions. The conductivity mass is from the carriers' mean squared speed in those bands, by Boltzmann's weights. Their kT is set to two fifths of the phonons' energy, so that a parabolic band's current would be carried at that energy.", "For the coupling and the range of masses, a band is taken as a parabola in each direction, which understates α and the polaron's mass where it flattens further out. Where it doesn't reach the phonons' energy, the parabola is fitted where it comes nearest to that, and is rough. In the coupling, a split-off band counts by its Boltzmann factor at 300 K, or is left out if it's over 0.04 eV away and flat in some direction. A polaron's mass is the conductivity mass times the factor that Feynman's whole solution gives for the ellipsoid that best fits its band.", "With so narrow a calculated gap, ε∞ and a light band's mass can be far off, and the polarons' values with them.", "The remaining notes are on the crystal's structure and ground state.", "At its size, the gap in r²SCAN is typically 20 to 40% too narrow, by our tests, and can be under half the real one."]}, "run_times": {"this_property": ["r²SCAN DFPT Γ-point phonons, permittivity and Born charges with their ground state (8 atoms, 128 k-points, 432-point k-mesh for the density and further k-points of its own for the field's response): 2.1 min on 16 vCPUs (AMD EPYC).", "r²SCAN single point with band energies, 4 runs (8 atoms, 4×4×4 k-mesh): from 8 s (bands at 3 k-points) to 32 s (bands at 169 k-points) on 4 vCPUs, summing to 76 s.", "Together these used 38 vCPU-minutes."]}}